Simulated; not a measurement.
{"title": "Selective deposition: the packing of a layer of EtOH [ethanol] on Si(100)-(2×1), with one H on each dimer atom", "series": [{"series": "Selective deposition: a layer of EtOH [ethanol] on each surface", "what_changes": "the surface"}, {"series": "Selective deposition: a layer of each inhibitor on Si(100)-(2×1), with one H on each dimer atom", "what_changes": "the inhibitor"}], "layer": "a layer of C₂H₅O and H from EtOH, held by O–Si bonds, in which each molecule has opened one of the face's own bonds", "equation": "EtOH → C₂H₅O* + H*", "notation": "A star marks what is bound to the surface. The bonds to the face that are named or listed are only those of each molecule's largest fragment.", "method": {"slab": "The slab was cut from the bulk crystal, with 7 atomic layers and an H-capped back. The lowest 2 layers and their H are held. For this record DFT relaxed all but the 32 held atoms of the slab's 80 (Si₅₆H₂₄), in a periodic cell of 10.87 by 10.87 Å at 90° (1.18 nm²) that is 27.5 Å high.", "dft": "Plane-wave PAW DFT, with a cutoff of 540 eV (around which the plane waves fade out), a 2×2 mesh of k-points shifted from Γ by 0.5 and 0.5 of a step, Gaussian smearing of 0.01 eV and a dipole correction. Each gas is one molecule in a box, at the same cutoff. Structures were converged on r²SCAN+rVV10's own forces, nearly always to 0.04 eV/Å, and to 0.1 unless a doubt says otherwise, by our optimiser, in which a learned potential only chooses the next point. Each energy is then a single point with a search for lower electronic states, magnetic ones included. The values in HSE06-D3(BJ), optB88-vdW, rev-vdW-DF2 and ωB97M-V are such single points on r²SCAN+rVV10's structures, and not those methods' own minima or saddles.", "form": "Its form is the product of a first reaction on the clean face: scission of its O–H bond. Each molecule adds across a bond of the face's, which opens. Only bonds between the same elements as in that reaction, at about the same depths, were tried, and at most one at each of the face's atoms.", "search": "Molecules were added one at a time, from 318 starts in all, which the potential PET-MAD (PET-MAD-S 1.6, learned from r²SCAN without spin), with D3(BJ) added, relaxed and ranked. In that search each took the lowest site that was left, and the earlier ones kept theirs, though DFT may have preferred other sites at each coverage. The best were also annealed from 450 K with a second learned potential. At each listed coverage DFT took a few steps from the best few of each search, and relaxed the lowest. A lower packing may exist."}, "known_errors": ["This method's transition states missed our check against measurements: r²SCAN+rVV10 put 18 of 19, mostly of small molecules on silicon and metals, lower against the gas than experiments do, and was off by 0.38 eV on average (76% of their mean size, or 3.7 decades in a rate at 250 °C), and rev-vdW-DF2 by 0.30 eV (59%). A second check judged r²SCAN+rVV10's mean errors by pass marks that we fixed beforehand. Its measurements are mostly of small molecules, and its desorptions mostly of weakly bound ones, near 200 K. The 55 free-energy barriers to desorption from metals were 22% off, mostly too high, which passes, but is no better than guessing one value for all (rev-vdW-DF2 was 30% off, mostly too low, and misses). Without Au and Ag r²SCAN+rVV10's error is 32%, which would miss. The 31 on bare oxides and graphite were 18% off, which passes (rev-vdW-DF2 was 29% off, and misses). The 20 prefactors of desorption were 1.5 decades off, mostly too high, which only just passes, but is no better than guessing one value for all. The 16 free-energy barriers to a first reaction on metals were 26% off, mostly too low, which misses (rev-vdW-DF2 was 26% off, mostly too low, and misses). The 14 free-energy barriers to a layer's decomposition on metals were 51% off, mostly too high, which misses, and is no better than guessing one value for all (rev-vdW-DF2 was 50% off, and misses). The worst was four times too high, in a perfect layer that left its fragments no free site, and 3 more layers gave no value. The 10 chances that a precursor reacts at a collision were 4.2 decades off, too high in 8, which misses, and is no better than guessing one value for all (rev-vdW-DF2 was 4.0 decades off, too high in 8, and misses). About half of those references are our estimates from the dose that saturates a face, whereas the calculation is for its best site. The 12 chances that H₂ or CH₄ reacts at a collision with a metal were 1.6 decades off, too high in 12, which passes (rev-vdW-DF2 was 1.0 decades off, too high in 10, and passes). The 43 full layers' densities were 27% off, which misses. On metals the outcome was right for 42 of 43 molecules that react on heating, and 18 of 27 that leave whole, which misses. Another 5 of its slowest cases hadn't ended. No rate was checked for a precursor of Mo, Ru or Hf, on a native oxide, or for any precursor on a layer.", "Of 30 random early layers that were searched again, twice as hard and from another seed, 28 (nine on conductors) were compared in r²SCAN+rVV10, as the other two had since been given another form. The full layer's count changed in 10 (36%), by one molecule in seven and by two in three, so its density is rough. At the same coverage the mean energy of adding moved by 0.05 eV on average (4% of its mean size), either way. The first molecule's moved by over 0.1 eV in five, and by 0.69 eV (32%) at most.", "This is the flat monohydride, whereas a wafer that was last cleaned in HF is rougher and richer in H.", "Every molecule takes one form, that of the first on the clean face, and counts only if it lies about as close to the face as that. Later reactions, such as further bonds to the face or cross-links, are left out, as are the barriers to adding each molecule. The cell holds a whole number of molecules, so the density comes in steps of 0.85 per nm². A real layer has disorder and gaps that so small a cell can't show.", "Energies are electronic ones, extrapolated to no smearing, with no zero-point, thermal or entropy terms and no spin–orbit coupling. They hold for this slab and coverage, and the slab's size wasn't varied for this case.", "These are calculated steps on ideal slabs, and no forecast of whether or where a film grows, even where the methods agree. A rule that we built on such steps called 22 of 50 published cases of selective deposition rightly (44%), where always saying “no selectivity” gets 25.", "Our H-terminated Si(100) is taken to keep all its H, but a dimer's loss of H₂ costs only 2.2 eV on average in r²SCAN+rVV10. So a hot face has some bare dimers, whose reactions are left out, and can outweigh those that are given."], "coverages": {"about": "An energy of adding is the equation's, for each molecule that was added since the row before, and is negative where that is favourable. Heights are those of each molecule's top atom above the clean face's four highest heavy atoms. The hidden share and the widest opening (a circle's diameter) are of the molecules' van der Waals spheres, seen from straight above. The spacing is the mean distance to the nearest molecule's foot. Charges are Bader's, for each molecule's largest fragment. All but the energies are r²SCAN+rVV10's.", "in_order": [{"molecules": 0, "per_nm2": 0.0, "dipole_e_Å": 0.04, "levels_from_the_vacuum_eV": {"highest_filled": -5.24, "lowest_empty": -3.56}}, {"molecules": 1, "per_nm2": 0.8, "energy_of_adding_eV": {"r²SCAN+rVV10": -0.96, "rev-vdW-DF2": -0.9, "optB88-vdW": -1.09, "HSE06-D3(BJ)": -0.86, "ωB97M-V": -1.07}, "bonds_to_the_face": {"O–Si": {"for_each_molecule": 1.0, "mean_Å": 1.65}}, "heights_Å": [4.6], "spacing_Å": 10.9, "hidden_share": 0.16, "widest_opening_Å": 9.7, "charge_e": -0.84, "dipole_e_Å": 0.22, "levels_from_the_vacuum_eV": {"highest_filled": -4.96, "lowest_empty": -3.24}}, {"molecules": 2, "per_nm2": 1.7, "bonds_to_the_face": {"O–Si": {"for_each_molecule": 1.0, "mean_Å": 1.64}}, "heights_Å": [3.8, 4.0], "spacing_Å": 4.0, "hidden_share": 0.37, "widest_opening_Å": 6.9, "charge_e": -0.84, "dipole_e_Å": 0.35, "levels_from_the_vacuum_eV": {"highest_filled": -4.73, "lowest_empty": -3.0}}, {"molecules": 3, "per_nm2": 2.5, "bonds_to_the_face": {"O–Si": {"for_each_molecule": 1.0, "mean_Å": 1.65}}, "heights_Å": [3.6, 4.1, 4.4], "spacing_Å": 3.9, "hidden_share": 0.52, "widest_opening_Å": 4.5, "charge_e": -0.84, "dipole_e_Å": 0.43, "levels_from_the_vacuum_eV": {"highest_filled": -4.61, "lowest_empty": -2.87}}, {"molecules": 4, "per_nm2": 3.4, "is": "the full layer", "bonds_to_the_face": {"O–Si": {"for_each_molecule": 1.0, "mean_Å": 1.65}}, "heights_Å": [4.4, 4.4, 4.4, 4.5], "spacing_Å": 3.8, "hidden_share": 0.64, "widest_opening_Å": 3.0, "dipole_e_Å": 0.46, "levels_from_the_vacuum_eV": {"highest_filled": -4.52, "lowest_empty": -2.81}}]}, "full_layer": {"criterion": "By our own criterion the layer is full once further molecules would each gain over 0.5 eV less than the first, on average. That is the least limit that we use.", "molecules": 4, "per_nm2": 3.4, "beyond": "The search saw no open site left of the sort that this form needs.", "count_by_each_method_among_the_listed_coverages": {"r²SCAN+rVV10": 4, "rev-vdW-DF2": 4, "optB88-vdW": 4, "HSE06-D3(BJ)": 4, "ωB97M-V": 4}}, "values": [{"quantity": "the energy of adding the first molecule", "eV": {"r²SCAN+rVV10": -0.96, "rev-vdW-DF2": -0.9, "optB88-vdW": -1.09, "HSE06-D3(BJ)": -0.86, "ωB97M-V": -1.07}, "agreement": "The slab's 5 methods with dispersion agree on the sign, and span 0.23 eV, or 24% of r²SCAN+rVV10's value."}, {"quantity": "the mean energy of adding a molecule, up to the full layer", "eV": {"r²SCAN+rVV10": -0.79, "rev-vdW-DF2": -0.72, "optB88-vdW": -0.9, "HSE06-D3(BJ)": -0.73, "ωB97M-V": -0.92}, "agreement": "The slab's 5 methods with dispersion agree on the sign, and span 0.20 eV, or 25% of r²SCAN+rVV10's value."}], "structure": {"about": "The full layer as r²SCAN+rVV10 relaxed it, in Å, without the hydrogens on carbon. The vacuum lies along +z.", "cell_in_the_plane": [[10.87, 0.0], [0.0, 10.87]], "molecules": ["C 5.91 3.90 18.58; C 6.25 2.81 17.59; O 5.26 2.79 16.56; H 4.00 4.15 15.16", "C 3.18 1.20 18.56; C 3.53 0.10 17.58; O 2.54 0.05 16.56; H 1.28 1.43 15.17", "C 11.35 9.32 18.59; C 11.68 8.23 17.60; O 10.70 8.23 16.56; H 9.44 9.58 15.16", "C 8.58 6.68 18.54; C 8.94 5.56 17.59; O 7.96 5.48 16.55; H 6.72 6.87 15.18"], "atoms_of_the_face_that_they_are_bonded_to": "Si 2.96 5.19 14.99; Si 5.67 7.91 15.00; Si 2.95 -0.26 14.99; Si 5.67 2.46 14.99; Si 8.39 5.17 14.99; Si 11.10 7.90 14.99; Si 8.39 10.63 14.99; Si 0.24 2.47 15.00"}, "notes_on_the_results": {"doubts": ["By r²SCAN+rVV10 this form wouldn't be taken up in 100 s at 100 Pa and then stay for a second, between 100 and 300 °C, so the layer may not form."]}, "run_times": ["search for a layer's packing with the learned potential PET-MAD and D3(BJ), 5 runs (89 to 125 atoms): 3 to 308 s each on 32 vCPUs (AMD EPYC).", "r²SCAN+rVV10 relaxation, with the learned potential PET-MAD choosing the steps, 3 runs (80 to 107 atoms): 13 to 147 s each on 16 vCPUs (AMD EPYC, Intel Xeon).", "r²SCAN+rVV10 single point, with a search for lower electronic states, 7 runs (80 to 116 atoms): 59 to 232 s each on 16 vCPUs (AMD EPYC, Intel Xeon).", "anneals by molecular dynamics, and relaxations with a learned potential, and not DFT, 4 runs (89 to 116 atoms): 128 to 196 s each on one shared H100.", "r²SCAN+rVV10 start of a relaxation, with the learned potential PET-MAD choosing the steps, 18 runs (89 to 116 atoms): 27 to 165 s each on 16 vCPUs (AMD EPYC, Intel Xeon).", "r²SCAN+rVV10 relaxation of a molecule in the DFT code, with the learned potential PET-MAD choosing the steps (9 atoms): 31 s on 8 vCPUs (AMD EPYC).", "r²SCAN+rVV10 single point of a molecule in the DFT code, with a search for lower electronic states (9 atoms): 17 s on 8 vCPUs (AMD EPYC).", "search for a layer's weakest molecule with the learned potential PET-MAD and D3(BJ) (116 atoms): 85 s on 16 vCPUs (AMD EPYC).", "rev-vdW-DF2 single point, with a search for lower electronic states, 6 runs (80 to 116 atoms): 43 to 174 s each on 16 vCPUs (AMD EPYC, Intel Xeon).", "optB88-vdW single point, with a search for lower electronic states, 6 runs (80 to 116 atoms): 39 to 194 s each on 16 vCPUs (AMD EPYC, Intel Xeon).", "HSE06-D3(BJ) single point, with a search for lower electronic states, 6 runs (80 to 116 atoms): 297 to 769 s each on 16 vCPUs (AMD EPYC, Intel Xeon).", "ωB97M-V single point, with a search for lower electronic states, 6 runs (80 to 116 atoms): 799 to 3,203 s each on 16 vCPUs (AMD EPYC, Intel Xeon).", "rev-vdW-DF2 single point of a molecule in the DFT code, with a search for lower electronic states (9 atoms): 14 s on 8 vCPUs (AMD EPYC).", "optB88-vdW single point of a molecule in the DFT code, with a search for lower electronic states (9 atoms): 14 s on 8 vCPUs (AMD EPYC).", "HSE06-D3(BJ) single point of a molecule in the DFT code, with a search for lower electronic states (9 atoms): 16 s on 8 vCPUs (AMD EPYC).", "ωB97M-V single point of a molecule in the DFT code, with a search for lower electronic states (9 atoms): 41 s on 8 vCPUs (AMD EPYC)."]}